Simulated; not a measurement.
{"formula": "LaIr4B4", "space_group": "P4_2/n", "property": "relaxed structure and formation energy", "method": {"name": "r²SCAN", "program": "our DFT code", "known_error": "On alloys and other crystals with few anions or none in our tests, it missed measured formation enthalpies by 0.05 eV per atom and volumes by 1.5% on average. Its competing phases and elements may have used one too. Put on one zero, their energies agreed within 0.13 meV per atom in nine of ten, but about one magnetic run in fifty ended in another state."}, "notes": ["A learned potential took the relaxation's first steps, and DFT finished it. No distortion of lower symmetry was looked for, except any that an order of spins or orbitals brings, so the crystal may be unstable against one.", "The values with spin–orbit coupling rest on a further run, with no atom moved. All the others leave it out. In our tests on six compounds, our DFT code and VASP differed by 0.01 eV per atom on average in the coupling's effect on the formation energy.", "The hull is built from a list of measured and predicted phases of these elements, in the same method. Most of those were relaxed by a learned potential and then loosely by DFT, which in a few left the potential's cell as it was.", "In our tests the cohesive energies of 22 transition metals missed by 0.4 eV per atom on average, and a compound carries its elements' errors in proportion.", "The states at the Fermi level are averaged over about 0.1 eV.", "The formation energy is relative to double hcp La, fcc Ir and α-rhombohedral B.", "A real form can lie above another if it is made at high pressure or temperature. DFT can also misrank two forms, as r²SCAN puts rutile above anatase, and hcp Co above bcc."], "values": {"formation_energy_eV_per_atom": -0.64, "energy_above_hull_meV_per_atom": 10, "cohesive_energy_eV_per_atom": 6.99, "band_gap_eV": 0.0, "states_at_fermi_level_per_eV_per_atom": 0.25, "unenhanced_sommerfeld_coefficient_mJ_per_K2_per_mol_of_atoms": 0.58, "density_g_per_cm3": 13.39, "volume_Å3_per_atom": 13.1, "magnetic_order": "none", "formation_energy_with_spin_orbit_eV_per_atom": -0.624, "band_gap_with_spin_orbit_eV": 0.0, "states_at_fermi_level_with_spin_orbit_per_eV_per_atom": 0.25, "dimensions_of_bonding": 3, "is_polar": false, "nearest_neighbours_Å": {"B–B": 1.88, "Ir–B": 2.1, "La–B": 2.93}, "neighbours": {"La": "12 B (4 at 2.93, 4 at 3.17 and 4 at 3.45 Å), 12 Ir (4 at 3.17, 4 at 3.28 and 4 at 3.66 Å) and 2 La at 3.96 Å", "Ir": "4 B (1 at 2.10, 1 at 2.12 and 2 at 2.16 Å), 6 Ir (1 at 2.83, 4 at 2.89 and 1 at 2.98 Å) and 2 La at 3.17 and 3.28 Å", "B": "1 B at 1.88 Å, 4 Ir (1 at 2.10, 1 at 2.12 and 2 at 2.16 Å) and 3 La (1 at 2.93, 1 at 3.17 and 1 at 3.45 Å)"}, "lowest_mixture_of_other_formulas": [{"formula": "La2Ir9B6", "space_group": "P6/mmm", "share_of_atoms": 0.756, "formation_energy_eV_per_atom": -0.662, "structure_is_from": "Alexandria"}, {"formula": "LaB6", "space_group": "Pm-3m", "share_of_atoms": 0.156, "formation_energy_eV_per_atom": -0.628, "structure_is_from": "the Materials Project"}, {"formula": "IrB", "space_group": "Cmcm", "share_of_atoms": 0.089, "formation_energy_eV_per_atom": -0.26, "structure_is_by_analogy": true}], "energy_above_that_mixture_meV_per_atom": -19}, "measured": ["Measured at an unlisted temperature: a = 7.672 Å and c = 3.974 Å (Monatshefte für Chemie 111, 517, 1980; COD 1511751). The relaxed volume is 0.8% larger. In the measured cell, the relaxed fractional coordinates put every atom within 0.03 Å of its measured place.", "Measured: volume 12.99 Å³/atom (diffraction)."], "structure": {"origin_choice": 2, "cell": {"a": 7.717, "c": 3.96}, "sites": [["La", "2a", 0.25, 0.25, 0.25], ["Ir", "8g", 0.0909, 0.6408, 0.1438], ["B", "8g", 0.0296, 0.9082, 0.1445]], "relaxed_in": "r²SCAN", "before_relaxation": {"source": "a measured one from the Crystallography Open Database", "space_group": "P4_2/n", "origin_choice": 2, "cell": {"a": 7.672, "c": 3.974}, "sites": [["La", "2a", 0.25, 0.25, 0.25], ["Ir", "8g", 0.0937, 0.6397, 0.1441], ["B", "8g", 0.029, 0.905, 0.142]]}}, "notes_on_the_results": {"notes": ["The crystal lies 10 meV per atom above another structure of this formula, one from our own calculations in space group P-1. That structure has a formation energy of −0.649 eV per atom and 13.4 Å³ per atom, and is listed with 9 atoms in its primitive cell. On its own mesh of k-points, that structure's gap is zero in r²SCAN.", "The relaxed crystal is itself among the listed phases, one from the Materials Project, and the Materials Project or the COD lists a sample in its space group.", "No lower state came from starting with parallel spins.", "Its electrons could fill whole bands, but these overlap the next by at least 1.33 eV."]}, "run_times": {"relaxation_and_ground_state": ["Our DFT code, r²SCAN single point, 2 runs (18 atoms): 13 s (160 k-points, light settings) and 18 s (54 k-points, spin-polarised) on 4 vCPUs (AMD EPYC).", "Our DFT code, r²SCAN single point, 3 runs (18 atoms): from 7 s to 9 s (both of those: 160 k-points, spin-polarised, light settings) on 16 vCPUs (AMD EPYC), summing to 24 s.", "Our DFT code, r²SCAN relaxation (18 atoms, 160 k-points, 6 steps): 10 s on 16 vCPUs (AMD EPYC).", "Our DFT code, r²SCAN single point with band energies (18 atoms, 180 k-points, bands at 152 k-points): 14 s on 16 vCPUs (AMD EPYC).", "Our DFT code, r²SCAN single point with density of states (18 atoms, 108 k-points, 864-point k-mesh for the density of states): 11 s on 16 vCPUs (AMD EPYC).", "Our DFT code, r²SCAN+SOC single point with density of states (18 atoms, 108 k-points, 864-point k-mesh for the density of states): 32 s on 16 vCPUs (AMD EPYC).", "Together these used 26 vCPU-minutes."]}}